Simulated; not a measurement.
{"formula": "GeP", "space_group": "P-3m1", "property": "plasma frequency and Fermi velocity", "method": {"name": "r²SCAN+rVV10", "program": "The DFT code and BoltzTraP2 26.3.1", "known_error": "In our tests on 28 metals, its plasma frequencies missed the measured ones by 13% in the median and were mostly too high, most of all in the magnets Fe and FeSn, at 1.7 and 2.6 times the measured."}, "notes": ["BoltzTraP2 interpolated the bands from 654 irreducible k-points. The sums over the Fermi surface are at 300 K, without spin–orbit coupling. The plasma frequency is Drude's, unscreened. All electrons are taken to have one mean free path λ, which isn't calculated. Correlations that make electrons heavier are left out."], "caution": "Some of these results are doubtful; see the notes after them.", "values": {"plasma_frequency_eV": 0.43, "rms_fermi_velocity_1e5_m_per_s": 2.6, "resistivity_times_mean_free_path_1e-16_ohm_m2": 761, "lowest_plasma_frequency_eV": 0.32, "highest_plasma_frequency_eV": 0.6, "resistivity_times_mean_free_path_along_best_axis_1e-16_ohm_m2": 458, "resistivity_times_mean_free_path_along_worst_axis_1e-16_ohm_m2": null}, "structure": {"cell": {"a": 3.635, "c": 7.636}, "sites": [["Ge", "2c", 0, 0, 0.1602], ["P", "2d", "1/3", "2/3", 0.2962]], "relaxed_in": "r²SCAN+rVV10", "starting_structure": "a calculated one from the Alexandria database"}, "ground_state": {"method": "r²SCAN+rVV10", "program": "dft", "energy_above_hull_meV_per_atom": 22, "magnetic_order": "none"}, "notes_on_the_results": {"notes": ["The plasma frequency is 0.32 eV in the ab plane and 0.60 along c, with a root mean square of 0.43. On their own k-mesh, these sums have 0.023 states per eV and atom at the Fermi level.", "The resistivity times λ is 1100 × 10⁻¹⁶ Ω m² in the ab plane and 458 along c, with a harmonic mean of 761. A product of over 999 isn't given as a value, since it is only rough, and the k-mesh's noise can make it far too low.", "In this method it has few carriers, whose number rests on a slight overlap of the bands, so these figures are only rough.", "The remaining notes are on the crystal's structure and ground state.", "The crystal lies 22 meV per atom above another structure of this formula, a measured one (COD 1562070) in space group C2/m.", "The ground state's bands, in r²SCAN+rVV10, touch or overlap only slightly, and that functional can close a real gap."]}, "run_times": {"this_property": ["r²SCAN+rVV10 single point with band energies, 4 runs (4 atoms, 300 k-points): from 8 s (bands at 96 k-points) to 13 s (bands at 320 k-points) on 4 vCPUs (Intel Xeon), summing to 44 s.", "r²SCAN+rVV10 single point with band energies (4 atoms, 300 k-points, bands at 654 k-points): 5 s on 16 vCPUs (AMD EPYC).", "BoltzTraP2, band interpolation and Boltzmann transport, 3 runs (4 atoms, 2 bands): from 2 s (96 irreducible k-points) to 4 s (654 irreducible k-points) on 4 vCPUs (AMD EPYC), summing to 9 s.", "Together these used 4.9 vCPU-minutes."]}}